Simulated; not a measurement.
{"formula": "AgAl5Se8", "space_group": "P-42m", "property": "surface energy and band edges", "of": {"face": "(1 0 0)", "termination": "half a plane of AgAl2, with 2 Se at 1.29 Å beneath it as cut"}, "method": {"name": "r²SCAN+rVV10 on a slab, with HSE06 for the band edges that are marked so", "program": "dft", "known_error": "In our tests on ten faces, ionisation energies were on average 0.4 eV off in HSE06 and 0.8 in r²SCAN, and up to 1.1 and 1.7 too low (MgO), and seven faces' affinities 0.3 and 0.4 eV off on average, and up to 0.9 and 1.2; the surface energy is untested."}, "notes": ["The cut leaves half of one plane on each side, and a face that ends in a whole plane can have very different values.", "The cut breaks 6.4 Al–Se (2.36 to 2.46 Å) and 3.2 Ag–Se (2.62 Å) bonds per nm², for the two new faces together.", "The slab is bare and stoichiometric. A learned potential (PET-OMat) chose its cut and starting positions, from which r²SCAN+rVV10 relaxed it, with its middle held. A reconstruction may have been missed.", "The remaining notes are on the crystal's structure and ground state.", "r²SCAN+rVV10 puts Cu's and Ag's filled d levels too high, so such a compound's gap is typically 0.6 to 1.1 eV too narrow, and can close."], "caution": "Some of these results are doubtful; see the notes after them.", "values": {"surface_energy_J_per_m2": 0.51, "ionisation_energy_eV": 6.0, "electron_affinity_eV": 4.21, "ionisation_energy_hse06_eV": 6.36, "electron_affinity_hse06_eV": 4.1, "gap_at_face_eV": 1.79, "tensile_surface_stress_averaged_over_directions_N_per_m": 0.1, "outer_atoms_move_out_from_slab_middle_A": {"Ag": -1.57, "Al": {"least": -2.3, "greatest": -1.57}}}, "structure": {"cell": {"a": 5.447, "c": 11.552}, "sites": [["Ag", "1a", 0, 0, 0], ["Al", "1b", 0.5, 0.5, 0.5], ["Al", "4m", 0, 0.5, 0.2562], ["Se", "4n", 0.2362, 0.2362, 0.3885], ["Se", "4n", 0.2689, 0.2689, 0.8611]], "relaxed_in": "r²SCAN+rVV10", "starting_structure": "a calculated one, made by putting other elements into a structure from the Materials Project or the Crystallography Open Database and relaxing it with the learned potential PET-OMat", "slab": {"atoms": 84, "thickness_A": 16.3, "surface_cell": {"a": 10.89, "b": 11.55, "gamma": 90.0}}}, "ground_state": {"method": "r²SCAN+rVV10", "program": "dft", "energy_above_hull_meV_per_atom": 14, "magnetic_order": "none"}, "notes_on_the_results": {"notes": ["Relaxing forms new Al–Se bonds of 2.40 Å in place of severed ones.", "It moves Al atoms by up to 2.4 Å, so the values are of a face that has rearranged, and may no longer end as it was cut.", "The surface energy isn't converged with thickness: a thinner slab gives 0.56 J/m²."]}, "run_times": {"this_property": ["The learned potential PET-OMat, first guess at the structure, which DFT may not use (14 atoms): 7 s on 4 vCPUs (AMD EPYC).", "The learned potential PET-OMat, screening and relaxations of candidate slabs, 3 runs (at most 128 atoms): from 1.9 min (1 face) to 7.4 min (13 faces) on 16 vCPUs, summing to 11 min.", "r²SCAN+rVV10 relaxation in a fixed cell, 6 runs (cell with vacuum): from 30 s (56 atoms, 6 k-points, 6 steps) to 2.2 min (84 atoms, 4 k-points, 6 steps) on 16 vCPUs (Intel Xeon), summing to 7.6 min.", "r²SCAN+rVV10 single point, 6 runs: from 36 s (28 atoms, 6 k-points, cell with vacuum) to 87 s (28 atoms, 8 k-points, cell with vacuum) on 4 vCPUs (Intel Xeon), summing to 5.6 min.", "r²SCAN+rVV10 single point, 6 runs (cell with vacuum): from 20 s (42 atoms, 8 k-points) to 64 s (84 atoms, 4 k-points) on 16 vCPUs, summing to 4.5 min.", "r²SCAN+rVV10 single point with band energies, 3 runs (cell with vacuum): from 79 s (84 atoms, 4 k-points, bands at 12 k-points) to 3.0 min (70 atoms, 8 k-points, bands at 18 k-points) on 16 vCPUs, summing to 6.1 min.", "r²SCAN+rVV10 single point with band energies, 2 runs (14 atoms, bands at 1 k-point): 18 s (18 k-points) and 23 s (36 k-points) on 4 vCPUs (Intel Xeon).", "HSE06 single point with band energies (14 atoms, 36 k-points, bands at 1 k-point): 10 s on 16 vCPUs (AMD EPYC).", "HSE06 single point, 3 runs (cell with vacuum): from 42 s (42 atoms, 3 k-points) to 3.4 min (56 atoms, 4 k-points) on 16 vCPUs, summing to 5.5 min.", "Together these used 9.8 vCPU-hours.", "These runs were for 3 cuts of its faces together."]}}